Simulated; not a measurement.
{"formula": "GeSe2", "space_group": "Fdd2", "property": "doping limits", "method": {"name": "r²SCAN+rVV10 supercells of the charged native defects, at one k-point, corrected for their size, and set against HSE06's band edges", "program": "VASP 6.6.1, with our DFT code for the band edges and the permittivity, and pydefect 0.10.1 for the correction", "known_error": "Where two crystals' limits differed by 0.75 eV or more, the one with the lower value had reached the higher measured carrier density in 26 of 26 p-type pairs, mostly against three oxides, and 36 of 47 n-type ones, and in wide gaps the limits can be too hopeful by 0.7 eV or more."}, "notes": ["The limits are from vacancies of Ge and Se; interstitial Ge and Se; the antisites Se on Ge and Ge on Se. Net charges are in brackets, with any spin. With its electrons paired, each is taken at its usual charges. Unpaired electrons are tried where one of those states has a level for them. A listed state needn't be the defect's stable one anywhere in the gap, and at a high charge may include carriers that the host traps beside it. The supercell has 54 atoms, and its images lie 12.4 Å apart. There, at one mean-value k-point, away from Γ, VASP relaxed 28 defect structures with PBEsol, and then, with r²SCAN+rVV10, each defect's best at each charge that it held. A relaxation stops, often at its first step in the second functional, once it is predicted to gain under 4 meV more in the first or 8 meV in the second, and that gain is counted. One that runs out of steps may have up to 50 meV left. The size correction (after Kumagai and Oba) uses a static permittivity of 6.5 to 9.6 by axis.", "A limit is the Fermi level at which the first of these native defects costs nothing, and says nothing of whether a dopant dissolves or is shallow.", "The remaining notes are on the crystal's structure and ground state.", "The gap in r²SCAN+rVV10 is typically 20 to 30% too narrow, by our tests."], "caution": "Some of these results are doubtful; see the notes after them.", "values": {"host_band_gap_eV": 2.48, "p_type_limit_above_valence_band_eV": null, "n_type_limit_below_conduction_band_eV": null, "growth_for_these_limits": "the best for each doping"}, "structure": {"cell": {"a": 12.382, "b": 23.671, "c": 7.163}, "sites": [["Ge", "8a", 0, 0, 0], ["Ge", "16b", 0.1235, 0.1383, -0.0163], ["Se", "16b", 0.0484, 0.0746, 0.2051], ["Se", "16b", 0.0579, 0.1288, 0.6748], ["Se", "16b", 0.0866, 0.2306, 0.0891]], "relaxed_in": "r²SCAN+rVV10", "starting_structure": "a calculated one from the Materials Project"}, "ground_state": {"method": "r²SCAN+rVV10", "program": "our DFT code", "energy_above_hull_meV_per_atom": 11, "magnetic_order": "none"}, "notes_on_the_results": {"notes": ["Aligned by the mean electrostatic potential, HSE06's valence-band top lies 0.34 eV below r²SCAN+rVV10's, and its conduction-band bottom 0.31 eV above r²SCAN+rVV10's, whose gap is 1.83 eV with the supercell's settings. HSE06 can make a gap this wide too narrow, and both limits too hopeful. In our tests the limits were up to 0.7 eV too hopeful in main-group oxides and nitrides, and the gaps fell shortest in salts, while those of titanates and a tantalate were about right. The chemical potentials are bounded by the crystal's competing phases, calculated in our DFT code with r²SCAN+rVV10 at 0 K. Any lower form of its own formula is ignored.", "p-type limit: not settled, since the whole cell rearranged around one form of the Se vacancy (2+), interstitial Ge (4+) and one form of interstitial Ge (2+), which might pin first. The structures that did settle put it at 0.19 eV or more, counted from the valence-band top into the gap. With the Fermi level at that value, interstitial Ge (2+) costs nothing. This is with chemical potentials, counted from the elements at 0 K, of −0.78 eV for Ge and −0.05 eV for Se, in equilibrium with solid Ge₄Se₉ from the Materials Project.", "In that growth, with the Fermi level at the valence-band top, the formation energies, in the order in which the donors would pin it, are −0.38 eV for interstitial Ge (2+), 0.16 eV for Se on Ge (2+), 0.52 eV for the Se vacancy (2+) and 1.08 eV for the Se vacancy (+, spin 1/2). For interstitial Ge (+) and Se on Ge (+) there is only a rough estimate from PBEsol, by which each would pin the Fermi level later. Interstitial Ge (2+) has 4 Se at 2.64 to 3.08 Å.", "n-type limit: not settled, since the whole cell rearranged around one form of the Ge vacancy (4−), one form of interstitial Se (2−) and Ge on Se (2−), which might pin first. The structures that did settle put it at 0.07 eV or more, counted from the conduction-band bottom into the gap. With the Fermi level at that value, the Se vacancy (2−) costs nothing. This is in the same growth.", "In that growth, with the Fermi level at the conduction-band bottom, the formation energies, in the order in which the acceptors would pin it, are −0.15 eV for the Se vacancy (2−), 0.41 eV for interstitial Se (2−), 1.12 eV for the Ge vacancy (4−), 0.85 eV for the Ge vacancy (3−, spin 1/2), 0.43 eV for the Se vacancy (−, spin 1/2) and 1.16 eV for interstitial Se (−, spin 1/2). Where a defect costs more at a greater charge, by these energies it never takes that charge with the Fermi level in the gap. Around the Se vacancy (2−), its 2 nearest Ge (at first 2.37 Å away) move by 0.2 to 0.6 Å inwards.", "The remaining notes are on the crystal's structure and ground state.", "The crystal lies 11 meV per atom above another structure of this formula, one from the Materials Project in space group I-42d."]}, "run_times": {"this_property": ["Our DFT code, r²SCAN single point, 2 runs (18 atoms): 23 s (21 k-points) and 60 s (81 k-points) on 4 vCPUs (Intel Xeon 6975P-C).", "Our DFT code, r²SCAN single point with band energies, 5 runs (18 atoms): from 23 s (21 k-points, bands at 10 k-points) to 1.7 min (63 k-points, bands at 4 k-points) on 4 vCPUs, summing to 4.9 min.", "Our DFT code, HSE06 single point with band energies (18 atoms, 21 k-points, bands at 3 k-points): 3.7 min on 16 vCPUs (AMD EPYC).", "Our DFT code, r²SCAN DFPT Γ-point phonons, permittivity and Born charges with their ground state (18 atoms, 32 k-points, further k-points of its own for the field's response): 9.2 min on 4 vCPUs (AMD EPYC).", "pydefect, finite-size charge corrections, 38 runs: 2 to 3 s each on 4 vCPUs, summing to 81 s.", "Our DFT code, r²SCAN DFPT permittivity and Born charges with their ground state (18 atoms, 32 k-points, further k-points of its own for the field's response): 3.3 min on 4 vCPUs (AMD EPYC 9R45).", "Our DFT code, RPA@r²SCAN dielectric matrix at one q-point with its ground state (18 atoms, 3 k-points, 2,189 empty bands, 100 eV screening cutoff): 2.7 min on 16 vCPUs (AMD EPYC).", "Our DFT code, DD-RSH-CAM single point (18 atoms, 21 k-points): 2.4 min on 16 vCPUs (AMD EPYC).", "Our DFT code, DD-RSH-CAM's screened stand-in single point with band energies (18 atoms, 21 k-points, bands at 3 k-points): 5.4 min on 16 vCPUs (AMD EPYC).", "Its runs, timed or not, include those on the perfect crystal, and any on an element, but not those behind its hull of competing phases."]}}